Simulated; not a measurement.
{"formula": "Ag2TiF8", "space_group": "P-3m1", "property": "effective masses", "method": {"name": "r²SCAN without spin–orbit coupling or phonons, as the bare bands' conductivity masses, averaged over each edge's carriers at 300 K", "program": "The DFT code and BoltzTraP2 26.3.1", "known_error": "We have no test on magnets, whose masses depend strongly on the functional."}, "notes": ["A carrier's mass is the harmonic mean over directions.", "The distance to the next band is the least at one k-point, among the states within 0.1 eV of the edge.", "Spin–orbit coupling splits a degenerate valence top, and can make the holes' density-of-states mass lighter.", "The moments are held in their order, which a real crystal may have lost at 300 K. Another order, even of nearly the same energy, can halve or double a heavy mass.", "The remaining notes are on the crystal's structure and ground state.", "r²SCAN can choose the wrong magnetic order, or give one to a crystal that really has none."], "caution": "Some of these results are doubtful; see the notes after them.", "values": {"electron_mass_mₑ": 1.1, "electron_masses_by_direction_mₑ": {"in the ab plane": 14, "along c": 0.37}, "electron_density_of_states_mass_mₑ": 4.1, "effective_density_of_conduction_states_at_300_K_per_cm3": 2.1e+20, "distance_to_the_next_conduction_band_of_its_spin_eV": 0.0, "hole_mass_mₑ": 0.61, "hole_masses_by_direction_mₑ": {"in the ab plane": 17, "along c": 0.21}, "hole_density_of_states_mass_mₑ": 6.1, "effective_density_of_valence_states_at_300_K_per_cm3": 3.8e+20, "distance_to_the_next_valence_band_of_its_spin_eV": 0.0}, "structure": {"cell": {"a": 6.531, "c": 4.146}, "sites": [["Ag", "2d", "1/3", "2/3", 0.2469], ["Ti", "1a", 0, 0, 0], ["F", "2d", "1/3", "2/3", 0.7472], ["F", "6i", 0.1384, 0.8616, 0.2461]], "relaxed_in": "r²SCAN", "starting_structure": "a calculated one from the Alexandria database"}, "ground_state": {"method": "r²SCAN", "program": "dft", "energy_above_hull_meV_per_atom": 70, "magnetic_order": "antiferromagnetic"}, "notes_on_the_results": {"notes": ["Two bands of one spin meet at the valence top, to within 5 meV.", "The gap of these bands, 0.82 eV, is well under HSE06's, 2.71, so a light band's mass is probably too light.", "The magnetic cell is twice as large as the crystal's primitive cell. That folds the bands, so the next band can be the same one, brought from another wavevector.", "The remaining notes are on the crystal's structure and ground state.", "Without a U, the gap in r²SCAN of a compound with moments on an open d shell can be several times too narrow."]}, "run_times": {"this_property": ["r²SCAN single point with band energies, 7 runs (22 atoms, 144 k-points, spin-polarised): from 22 s (bands at 258 k-points) to 2.8 min (bands at 320 k-points) on 16 vCPUs, summing to 7.9 min.", "BoltzTraP2, band interpolation and Boltzmann transport (22 atoms, 20 bands, 719 irreducible k-points): 32 s on 4 vCPUs (AMD EPYC).", "Together these used 2.1 vCPU-hours."]}}